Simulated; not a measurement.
{"formula": "AlSiAs3", "space_group": "Pnma", "property": "band gap", "method": {"name": "HSE06, without phonons or spin–orbit coupling, but for the values that name the coupling", "program": "dft", "known_error": "In our tests on 27 semiconductors to which it gave under 1 eV, HSE06 missed the measured gap by 0.2 eV on average."}, "notes": ["HSE06's band edges were sought on its k-mesh, at points where the ground state's bands lie at or near their edges, and where its own levels pointed to a narrower gap. So a place that symmetry doesn't fix is usually taken from those bands, and is only rough.", "Coordinates of k are in the reciprocal axes of the conventional cell."], "values": {"band_gap_eV": 0.45, "gap_type": "indirect", "valence_top_at": "near k = (0, 0.42, 0)", "conduction_bottom_at": "zone-boundary point k = (0.5, 0, 0.5)", "least_direct_gap_eV": 1.36, "least_direct_gap_at": "near k = (0.15, 0, 0.14)", "band_gap_with_spin_orbit_eV": 0.45}, "structure": {"cell": {"a": 6.134, "b": 10.359, "c": 6.414}, "sites": [["Al", "4a", 0, 0, 0], ["Si", "4c", 0.0029, 0.25, 0.4375], ["As", "4c", 0.1124, 0.25, 0.0854], ["As", "8d", 0.1178, 0.0614, 0.6128]], "relaxed_in": "r²SCAN", "starting_structure": "a calculated one from the Alexandria database"}, "ground_state": {"method": "r²SCAN", "program": "dft", "energy_above_hull_meV_per_atom": 74, "band_gap_eV": 0.2, "magnetic_order": "none"}, "notes_on_the_results": {"notes": ["Spin–orbit coupling doesn't change the gap in r²SCAN on this structure, and so is taken not to change HSE06's."]}, "run_times": {"this_property": ["HSE06 single point with band energies (20 atoms, 54 k-points, bands at 6 k-points): 35 s on 32 vCPUs (AMD EPYC).", "r²SCAN+SOC single point with band energies (20 atoms, 36 k-points, with a search for the band edges over many further k-points): 26 s on 16 vCPUs (Intel Xeon).", "Together these used 26 vCPU-minutes.", "Of these, the runs added for a study of the band edges with spin–orbit coupling (methods run: r²SCAN+SOC) used 6.9 vCPU-minutes.", "A calculation may also rest on runs that weren't added for it."]}}